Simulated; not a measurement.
{"formula": "In6TeO12", "space_group": "R-3", "property": "point defect", "of": {"defect": "Sb on Te's site"}, "method": {"name": "DD-RSH-CAM supercell at one k-point, with the atoms held where r²SCAN left them after a search in PBEsol, and corrected for its size", "program": "VASP 6.6.1, with our DFT code for the band gap and the permittivities, and pydefect 0.10.1 for the correction", "known_error": "Four deep acceptors' levels were 0.4 to 1.2 eV deeper than measured."}, "notes": ["Charges from +1 to −1 were calculated, in a supercell of 76 atoms whose images lie 9.5 Å apart. There, at one mean-value k-point, away from Γ, VASP relaxed nine defect structures with PBEsol, and then, with r²SCAN, the best at each charge that the defect held. A relaxation stops, often at its first step in the second functional, once it is predicted to gain under 4 meV more in the first or 8 meV in the second, and that gain is counted. One that runs out of steps may have up to 50 meV left. The size correction (after Kumagai and Oba) uses a static permittivity of 14.0 to 15.0 by axis.", "VASP then ran DD-RSH-CAM on four of the defect's structures and on the perfect cell, with the atoms held. Those are the states that were stable in r²SCAN or might become so, and the hybrid hasn't tested any other charge. The valence-band top is the perfect cell's highest level, moved by r²SCAN's step from its k-point to the true top, and the gap of 3.9 eV is DD-RSH-CAM's by our DFT code. These values leave out spin–orbit coupling, which hardly changes the ground state's gap. DD-RSH-CAM's share of exact exchange falls from 100% at short range to 23% at long range, which is the inverse of the crystal's electronic permittivity, and is half way between at 0.3 Å.", "This Sb has no valence electron left to give once the defect's charge is −1, so at +1 the further holes are on the host's atoms. Only the nearest neighbours are listed, so longer bonds may be left out.", "The remaining notes are on the crystal's structure and ground state.", "The gap of an oxide of Zn, Cd, In or tetravalent Sn in r²SCAN is often half the real one."], "caution": "Some of these results are doubtful; see the notes after them.", "values": {"host_band_gap_eV": 3.94, "stable_charges": [1, 0, -1], "transition_levels": [{"charges": "+1/0", "above_valence_band_eV": 1.17, "below_conduction_band_eV": 2.77}, {"charges": "0/-1", "above_valence_band_eV": 1.68, "below_conduction_band_eV": 2.26}]}, "structure": {"cell": {"a": 9.479, "c": 9.016}, "sites": [["In", "18f", 0.0361, 0.2507, 0.6447], ["Te", "3a", 0, 0, 0], ["O", "18f", 0.0221, 0.2207, 0.3962], ["O", "18f", 0.0272, 0.1839, 0.8842]], "relaxed_in": "r²SCAN", "starting_structure": "a calculated one from the Materials Project"}, "ground_state": {"method": "r²SCAN", "program": "our DFT code", "energy_above_hull_meV_per_atom": 4, "magnetic_order": "none"}, "notes_on_the_results": {"notes": ["As the Fermi level rises through the gap, the defect's charge goes from +1 to 0, then −1. (+1/0) lies 1.17 eV above the valence-band top and 2.77 eV below the conduction-band bottom. (0/−1) lies 1.68 eV above the valence-band top and 2.26 eV below the conduction-band bottom.", "Counting from the valence-band top, the study from r²SCAN's energies, in HSE06's gap of 2.9 eV, has (+1/0) unsettled at 0.07 eV; (0/−1) at 0.90 eV. That puts (0/−1) 1.97 eV below HSE06's conduction-band bottom. That study's energy at a charge of 0 isn't plain r²SCAN's, whose self-interaction tends to spread a carrier. The trapped hole's energy is taken from its orbital, as calculated in the same structure without that carrier.", "At a charge of −1, it has 6 O at 1.99 Å, where Te had 6 O at 1.94 Å. At a charge of 0, with one unpaired electron and 80% of the atoms' spin on one O, it has 6 O at 1.95 to 2.05 Å, where Te had 6 O at 1.94 Å. At a charge of +1, it has 6 O at 1.90 to 2.06 Å, where Te had 6 O at 1.94 Å, and lies 0.3 Å off the site.", "At a charge of 0, DD-RSH-CAM leaves a force of 1.3 eV/Å, net of any in the perfect cell, on an atom, so that state might gain up to some tenths of an eV by relaxing. With self-interaction taken out, the study in r²SCAN traps a hole 0.90 eV from the valence-band top, at a charge of 0. Methods can differ by half an eV or more on such a carrier, even on one structure.", "In the study in r²SCAN, the last hole at a charge of +1 is bound hardly more deeply, if at all, than one that traps itself in the perfect crystal, which gains 0.43 eV with its self-interaction avoided. So it may belong or pass to the host, and that charge may not be stable. In our tests on nine oxides of Zn, Cd or main-group metals, DD-RSH-CAM's gap was always wider than the measured one, by 0.7 eV on average. So this gap may be too wide, and levels may lie nearer one edge or both than is given."]}, "run_times": {"this_property": ["Our DFT code, r²SCAN DFPT permittivity and Born charges with their ground state (19 atoms, 81 k-points, further k-points of its own for the field's response): 46 s on 16 vCPUs (AMD EPYC).", "Our DFT code, RPA@r²SCAN dielectric matrix at one q-point with its ground state (19 atoms, 4 k-points, 976 empty bands, 150 eV screening cutoff): 17 s on 16 vCPUs (AMD EPYC).", "Our DFT code, DD-RSH-CAM single point (19 atoms, 54 k-points): 69 s on 16 vCPUs (AMD EPYC).", "Our DFT code, DD-RSH-CAM's screened stand-in single point with band energies (19 atoms, 54 k-points, bands at 2 k-points): 1.7 min on 16 vCPUs (AMD EPYC).", "Our DFT code, HSE06 single point with band energies (19 atoms, 54 k-points, bands at 2 k-points): 71 s on 16 vCPUs (AMD EPYC).", "Our DFT code, r²SCAN single point with band energies (19 atoms, 100 k-points, bands at 4 k-points): 13 s on 4 vCPUs (AMD EPYC).", "Our DFT code, r²SCAN DFPT Γ-point phonons, permittivity and Born charges with their ground state (19 atoms, 81 k-points, further k-points of its own for the field's response): 58 s on 16 vCPUs (AMD EPYC).", "pydefect, finite-size charge corrections, 16 runs: 2 to 4 s each on 4 vCPUs (AMD EPYC), summing to 44 s.", "Its runs, timed or not, include those on the perfect crystal, and the semilocal search for the defect's structures."]}}